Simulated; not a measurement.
{"formula": "Sc4Zr2S9", "space_group": "P-3c1", "property": "band gap", "method": {"name": "HSE06, without phonons or spin–orbit coupling, but for the values that name the coupling", "program": "dft", "known_error": "In our tests on 27 semiconductors to which it gave under 1 eV, HSE06 missed the measured gap by 0.2 eV on average."}, "notes": ["HSE06's band edges were sought on its k-mesh, at points where the ground state's bands lie at or near their edges, and where its own levels pointed to a narrower gap. So a place that symmetry doesn't fix is usually taken from those bands, and is only rough.", "The change that spin–orbit coupling makes to the gap is from HSE06 made self-consistent with it.", "Coordinates of k are in the reciprocal axes of the conventional cell."], "structure": {"cell": {"a": 6.452, "c": 17.697}, "sites": [["Sc", "4d", "1/3", "2/3", 0.0137], ["Sc", "4d", "1/3", "2/3", 0.3251], ["Zr", "4c", 0, 0, 0.1627], ["S", "6f", 0.3213, 0, 0.25], ["S", "12g", 0.0242, 0.3536, 0.9174]], "relaxed_in": "r²SCAN", "starting_structure": "a calculated one from the Alexandria database"}, "values": {"band_gap_eV": 0.21, "gap_type": "indirect", "valence_top_at": "Γ", "conduction_bottom_at": "K", "least_direct_gap_eV": 0.76, "least_direct_gap_at": "near k = (0.4, 0, 0.06)", "band_gap_with_spin_orbit_eV": 0.2, "valence_top_with_spin_orbit_at": "near k = (0.08, 0, 0)", "least_direct_gap_with_spin_orbit_eV": 0.76}, "ground_state": {"method": "r²SCAN", "program": "dft", "energy_above_hull_meV_per_atom": 69, "band_gap_eV": 0.0, "magnetic_order": "none"}, "notes_on_the_results": {"notes": ["The remaining notes are on the crystal's structure and ground state.", "The ground state's Fermi level lies about 0.5 eV above a gap of about 1.4 eV, with 4 electrons between them for every 30 atoms."]}, "run_times": {"this_property": ["HSE06 single point with band energies, 3 runs (30 atoms, 36 k-points): from 69 s to 2.2 min (both of those: bands at 5 k-points) on 32 vCPUs (Intel Xeon), summing to 5.2 min.", "HSE06 single point with band energies, 4 runs (30 atoms, 9 k-points): from 56 s (bands at 5 k-points) to 99 s (bands at 11 k-points) on 16 vCPUs (Intel Xeon), summing to 5.6 min.", "r²SCAN+SOC single point with band energies (30 atoms, 50 k-points, with a search for the band edges over many further k-points): 43 s on 16 vCPUs (Intel Xeon).", "HSE06+SOC single point with band energies, 2 runs (30 atoms, 36 k-points): 41 min (bands at 10 k-points) and 42 min (bands at 2 k-points) on 8 vCPUs (Intel Xeon).", "Together these used 15 vCPU-hours."]}}